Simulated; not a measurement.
{"formula": "Tl2USnTe4", "space_group": "P2/m", "property": "Bader charges", "method": {"name": "r²SCAN+rVV10, with Bader's analysis of the density", "program": "our DFT code", "known_error": "In our tests on over 100 crystals, our DFT code's and VASP's mean charges of an element differed by 0.01 e in the median, and by about 0.3 e at most, in perchlorates, where our DFT code's match a calculation with all the electrons."}, "notes": ["Sites are numbered by element in the order of the structure's list, and are given only where an element's atoms differ by 0.05 e or more.", "A Bader charge is not an oxidation state: in a salt it's usually smaller, and in an alloy it also counts how the atoms share the space.", "Our own script averages the atoms' charges, and gives any maximum of the density on a bond between two like atoms of a non-metal or metalloid to those atoms.", "The values leave out spin–orbit coupling.", "The remaining notes are on the crystal's structure and ground state.", "A partly filled 5f shell has several states in r²SCAN, and a calculation can end in one that is up to 0.1 eV per atom above the lowest, with another gap and another ranking of the magnetic orders.", "The ground state's moments on uranium are the spins alone, without the orbital moments that spin–orbit coupling brings. The real moments on uranium, and their order, may be quite different, or they may vanish.", "The ground state leaves out spin–orbit coupling, which may narrow or close its gap.", "r²SCAN+rVV10 can choose the wrong magnetic order, or give one to a crystal that really has none."], "caution": "The crystal's structure or ground state is in some doubt; see the notes after the results.", "structure": {"cell": {"a": 7.868, "b": 4.511, "c": 8.253, "beta": 107.68}, "sites": [["Tl", "1a", 0, 0, 0], ["Tl", "1e", 0.5, 0.5, 0], ["U", "1f", 0, 0.5, 0.5], ["Sn", "1g", 0.5, 0, 0.5], ["Te", "2m", 0.2322, 0, 0.7168], ["Te", "2n", 0.2491, 0.5, 0.283]], "relaxed_in": "r²SCAN+rVV10", "starting_structure": "a calculated one from the Alexandria database"}, "values": {"mean_charges_e": {"Tl": 0.47, "U": 1.74, "Sn": 0.74, "Te": -0.85}, "charges_of_unlike_sites_e": {"Tl1": 0.43, "Tl2": 0.5, "Te1": -0.9, "Te2": -0.8}, "mean_basin_volumes_Å3": {"Tl": 32.4, "U": 23.5, "Sn": 25.6, "Te": 41.3}}, "ground_state": {"method": "r²SCAN+rVV10", "program": "our DFT code", "energy_above_hull_meV_per_atom": 2, "magnetic_order": "antiferromagnetic"}, "notes_on_the_results": {"notes": ["The remaining notes are on the crystal's structure and ground state.", "In r²SCAN+rVV10, a gap as narrow as this crystal's is often half the real one, or less."]}, "run_times": {"this_property": ["Our DFT code, r²SCAN+rVV10 single point with Bader charges (16 atoms, 180 k-points, spin-polarised): 5.2 min on 16 vCPUs (AMD EPYC)."]}}